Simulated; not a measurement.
{"material": "Ti₃Cu₄ on ZnS(110)", "family": "metallic compounds on III–V and II–VI semiconductors", "design": {"semiconductor": "ZnS", "face": "(110)", "contact": "Ti3Cu4"}, "name": "Ti₃Cu₄ on ZnS(110)", "semiconductor": "ZnS", "semiconductor_face": "(110)", "contact": "Ti3Cu4", "contact_structure": "relaxed from COD 1525233", "contact_space_group": "I4/mmm", "spin": "none, so any magnetic order is left out", "terminating_element": null, "segregated_element": null, "method": "Periodic cells of alternating semiconductor and contact, each with two interfaces and its own orientation of the contact, which takes the strain. The learned potential PET-MAD chose each cell's endings and arrangement. Our DFT code then relaxed all but the semiconductor's middle in r²SCAN (PAW, 480 eV). A barrier joins r²SCAN's Fermi level to the bulk's HSE06 band edges through the electrostatic potential in that middle, with spin–orbit coupling in the valence edge. It and the interface energy are means of the cell's two interfaces. The interface energy is against the bulk semiconductor and the strained contact, whose strain energy is the learned potential's, at the chemical potentials given, which are in the middle of any range that is left free, and against the pure element for any added atoms. That with no reservoir has each cell at the potentials that favour it least, of those that the two crystals allow. A relaxation has settled once its forces are under 0.12 eV/Å and the next step promises under 0.03 eV, or once they are under 0.35 eV/Å and two steps have gained under 0.03 eV.", "check_against_measurements": {"summary": "This method failed its comparison with measurements on such contacts. Against 47 published barriers of cleanly laid contacts on III–V crystals, nearly all pure metals and two on an antimony-covered face, it was 0.30 eV off (root mean square), and 0.19 eV too low on average. The difference between two contacts on one crystal was 0.22 eV off, which is worse than the 0.17 eV of predicting none, though the difference between two semiconductors under one metal did beat that. These compounds, the ordered alloys and interface energies are unchecked. So these values are this method's, and aren't known to be a real contact's.", "properties": {}}, "notes": ["every interface is clean and at 0 K; the search lets the outer 3 to 4 Å of each crystal mix, which for a reactive metal can take up most or all of the contact, as that may be only 11 Å thick", "the search is short and can miss the lowest arrangement, and the barriers have no image lowering or band bending", "the k-mesh is shifted to leave out the zone's centre, so states at a band's very edge aren't sampled; a negative barrier means that the Fermi level lies in the band, and its size is rough", "VASP supplied the band edges' small steps from the k-mesh to the true extrema, and the spin–orbit shift", "the comparison with measurements above has no II–VI crystal; in a separate one, electron barriers on ZnS, ZnTe and CdTe were nearly 0.4 eV too low"], "caution": "Some of these results are doubtful; see the notes after them.", "electron_barrier_eV": 0.47, "hole_barrier_eV": 2.89, "hse06_band_gap_eV": 3.36, "interface_energy_J_per_m2": -0.87, "interface_energy_with_no_reservoir_J_per_m2": 0.28, "values_are": "means over the cells", "cells_without_a_result": 0, "barrier_standard_error_eV": 0.17, "barrier_standard_error_is": "from the difference between a cell's two interfaces", "chemical_potentials_against_the_elements_eV": {"Zn": -0.98, "S": -0.98, "Ti": -0.16, "Cu": -0.12}, "cells": [{"contact_face": "(001)", "contact_strains_percent": [5.9, -0.2], "area_angstrom2": 61.6, "formula": "Cu24S41Ti30Zn34", "electron_barrier_eV": 0.47, "hole_barrier_eV": 2.89, "interface_energy_J_per_m2": -0.87, "rough_electron_barriers_at_the_semiconductors_upper_and_lower_faces_from_the_field_in_its_middle_eV": [0.3, 0.64], "k_mesh": [4, 4, 1], "largest_force_eV_per_angstrom": 0.091, "relaxation_settled": true, "thickest_mixed_layer_angstrom": 0.0, "contact_atoms": 54, "contact_atoms_over_3.6_angstrom_from_the_semiconductors": 33, "structure_from_the_learned_potential": {"lattice_angstrom": [[3.81, 5.388, 0.0], [-7.62, 5.388, 0.0], [0.539, 3.05, 38.086]], "species": ["Cu", "Cu", "Cu", "Cu", "Cu", "Cu", "Ti", "Ti", "Ti", "Ti", "Ti", "Ti", "Ti", "Ti", "Ti", "Ti", "Ti", "Ti", "S", "S", "S", "S", "S", "S", "S", "Zn", "Zn", "Zn", "Zn", "Zn", "Zn", "S", "S", "S", "S", "S", "S", "Zn", "Zn", "Zn", "S", "S", "S", "Zn", "Zn", "Zn", "S", "S", "S", "Zn", "Zn", "Zn", "S", "S", "S", "Zn", "Zn", "Zn", "S", "S", "S", "Zn", "Zn", "Zn", "S", "S", "S", "Zn", "Zn", "Zn", "S", "S", "S", "Zn", "Zn", "Zn", "S", "S", "S", "Zn", "Zn", "Zn", "Zn", "Zn", "Zn", "S", "S", "S", "Zn", "S", "S", "S", "S", "Ti", "Ti", "Ti", "Ti", "Ti", "Ti", "Ti", "Ti", "Ti", "Ti", "Ti", "Ti", "Cu", "Cu", "Cu", "Cu", "Cu", "Cu", "Cu", "Cu", "Cu", "Cu", "Cu", "Cu", "Ti", "Ti", "Ti", "Ti", "Ti", "Ti", "Cu", "Cu", "Cu", "Cu", "Cu", "Cu"], "cartesian_positions_angstrom": [[-1.33, 9.048, -16.522], [-3.233, 6.352, -16.521], [1.85, 2.775, -16.498], [3.731, 5.446, -16.495], [-0.7, 4.536, -16.497], [1.232, 7.256, -16.496], [-1.018, 6.807, -15.165], [-5.447, 5.899, -15.163], [-3.549, 8.589, -15.143], [-2.926, 4.112, -15.141], [-0.367, 2.303, -15.119], [1.512, 5.004, -15.117], [-1.33, 9.049, -13.512], [-3.221, 6.359, -13.488], [3.771, 5.442, -13.457], [-0.723, 4.577, -13.446], [1.179, 7.26, -13.436], [1.87, 2.721, -13.42], [-0.336, 2.277, -12.588], [1.474, 5.023, -12.571], [-3.479, 8.571, -12.536], [-2.994, 4.153, -12.522], [-5.715, 6.82, -9.688], [-1.895, 6.801, -9.655], [1.884, 6.837, -9.6], [-3.812, 5.74, -9.132], [-0.008, 0.372, -9.123], [-0.003, 5.734, -9.077], [-1.905, 8.073, -7.705], [-5.707, 8.068, -7.714], [-1.915, 2.698, -7.658], [-3.808, 9.432, -7.63], [-3.819, 4.051, -7.615], [0.005, 4.025, -7.597], [-1.906, 6.754, -5.747], [-5.714, 6.756, -5.752], [-1.903, 1.359, -5.727], [-3.812, 5.401, -5.691], [-7.616, 5.393, -5.698], [0.001, 5.398, -5.687], [-3.81, 4.041, -3.81], [-3.81, 9.429, -3.81], [0.0, 4.041, -3.81], [-1.905, 8.082, -3.81], [-5.715, 8.082, -3.81], [-1.905, 2.694, -3.81], [-1.905, 6.735, -1.905], [-5.715, 6.735, -1.905], [-1.905, 1.347, -1.905], [-3.81, 5.388, -1.905], [-3.81, 10.776, -1.905], [0.0, 5.388, -1.905], [-3.81, 4.041, 0.0], [-3.81, 9.429, 0.0], [0.0, 4.041, 0.0], [-1.905, 8.082, 0.0], [-5.715, 8.082, 0.0], [-1.905, 2.694, 0.0], [-1.905, 6.735, 1.905], [-5.715, 6.735, 1.905], [-1.905, 1.347, 1.905], [-3.81, 5.388, 1.905], [-7.62, 5.388, 1.905], [0.0, 5.388, 1.905], [-3.81, 4.041, 3.81], [-3.81, 9.429, 3.81], [0.0, 4.041, 3.81], [-1.905, 8.082, 3.81], [-5.715, 8.082, 3.81], [-1.905, 2.694, 3.81], [-1.911, 6.741, 5.764], [-5.71, 6.743, 5.721], [-1.902, 1.359, 5.75], [-3.814, 5.384, 5.687], [-7.616, 5.396, 5.68], [0.003, 5.392, 5.695], [-3.803, 3.995, 7.611], [-3.809, 9.441, 7.618], [-0.004, 4.055, 7.638], [-5.712, 8.09, 7.623], [-1.926, 8.091, 7.67], [-1.882, 2.66, 7.699], [-3.874, 5.657, 9.124], [0.006, 0.361, 9.128], [0.059, 5.678, 9.234], [-5.699, 6.852, 9.56], [-1.938, 6.747, 9.652], [1.925, 6.844, 9.688], [-2.274, 7.109, 12.058], [-4.221, 4.41, 12.449], [0.068, 5.398, 12.49], [-4.89, 8.936, 12.495], [-6.916, 6.311, 12.525], [-4.64, 6.678, 13.353], [-2.684, 9.444, 13.363], [2.339, 5.832, 13.379], [0.449, 3.136, 13.399], [-0.021, 7.642, 13.467], [-2.061, 4.779, 13.467], [-2.365, 7.144, 14.948], [-4.904, 8.941, 15.041], [-4.286, 4.461, 15.063], [-6.836, 6.258, 15.062], [0.153, 5.363, 15.079], [-1.733, 2.656, 15.148], [-4.584, 6.707, 16.404], [-2.692, 9.381, 16.404], [-2.073, 4.945, 16.434], [0.519, 3.119, 16.437], [-0.19, 7.6, 16.434], [2.386, 5.769, 16.438], [0.16, 5.356, 17.695], [-4.9, 8.939, 17.678], [-2.39, 7.164, 17.653], [-1.749, 2.67, 17.709], [-6.82, 6.252, 17.672], [-4.28, 4.456, 17.682], [-2.057, 4.918, 19.011], [0.479, 3.11, 19.01], [-4.6, 6.702, 18.989], [-0.164, 7.597, 19.009], [2.388, 5.809, 19.01], [-2.693, 9.399, 18.992], [0.181, 5.349, 20.335], [-4.924, 8.953, 20.316], [-2.385, 7.16, 20.317], [-1.758, 2.672, 20.338], [-6.815, 6.255, 20.316], [-4.272, 4.455, 20.316]]}, "structure_relaxed_in_r2scan": {"lattice_angstrom": [[3.81, 5.388, 0.0], [-7.62, 5.388, 0.0], [0.543, 3.045, 38.117]], "species": ["Cu", "Cu", "Cu", "Cu", "Cu", "Cu", "Ti", "Ti", "Ti", "Ti", "Ti", "Ti", "Ti", "Ti", "Ti", "Ti", "Ti", "Ti", "S", "S", "S", "S", "S", "S", "S", "Zn", "Zn", "Zn", "Zn", "Zn", "Zn", "S", "S", "S", "S", "S", "S", "Zn", "Zn", "Zn", "S", "S", "S", "Zn", "Zn", "Zn", "S", "S", "S", "Zn", "Zn", "Zn", "S", "S", "S", "Zn", "Zn", "Zn", "S", "S", "S", "Zn", "Zn", "Zn", "S", "S", "S", "Zn", "Zn", "Zn", "S", "S", "S", "Zn", "Zn", "Zn", "S", "S", "S", "Zn", "Zn", "Zn", "Zn", "Zn", "Zn", "S", "S", "S", "Zn", "S", "S", "S", "S", "Ti", "Ti", "Ti", "Ti", "Ti", "Ti", "Ti", "Ti", "Ti", "Ti", "Ti", "Ti", "Cu", "Cu", "Cu", "Cu", "Cu", "Cu", "Cu", "Cu", "Cu", "Cu", "Cu", "Cu", "Ti", "Ti", "Ti", "Ti", "Ti", "Ti", "Cu", "Cu", "Cu", "Cu", "Cu", "Cu"], "cartesian_positions_angstrom": [[-1.335, 9.045, -16.527], [-3.234, 6.353, -16.527], [1.841, 2.786, -16.505], [3.721, 5.443, -16.503], [-0.706, 4.528, -16.503], [1.228, 7.262, -16.501], [-1.015, 6.802, -15.189], [-5.457, 5.905, -15.192], [-3.549, 8.588, -15.142], [-2.934, 4.115, -15.136], [-0.379, 2.306, -15.134], [1.513, 5.006, -15.128], [-1.334, 9.054, -13.522], [-3.229, 6.358, -13.513], [3.768, 5.435, -13.482], [-0.731, 4.572, -13.467], [1.17, 7.266, -13.448], [1.869, 2.73, -13.452], [-0.32, 2.259, -12.58], [1.448, 5.039, -12.554], [-3.481, 8.564, -12.549], [-3.0, 4.162, -12.525], [-5.705, 6.816, -9.664], [-1.888, 6.807, -9.647], [1.896, 6.841, -9.582], [-3.799, 5.723, -9.153], [0.001, 0.364, -9.129], [0.007, 5.725, -9.106], [-1.903, 8.07, -7.712], [-5.706, 8.068, -7.716], [-1.91, 2.701, -7.661], [-3.805, 9.427, -7.616], [-3.815, 4.047, -7.602], [0.008, 4.03, -7.588], [-1.903, 6.755, -5.732], [-5.714, 6.757, -5.734], [-1.901, 1.361, -5.714], [-3.812, 5.404, -5.696], [-7.615, 5.395, -5.702], [0.002, 5.402, -5.692], [-3.81, 4.041, -3.81], [-3.81, 9.429, -3.81], [0.0, 4.041, -3.81], [-1.905, 8.082, -3.81], [-5.715, 8.082, -3.81], [-1.905, 2.694, -3.81], [-1.905, 6.735, -1.905], [-5.715, 6.735, -1.905], [-1.905, 1.347, -1.905], [-3.81, 5.388, -1.905], [-3.81, 10.776, -1.905], [0.0, 5.388, -1.905], [-3.81, 4.041, 0.0], [-3.81, 9.429, 0.0], [0.0, 4.041, 0.0], [-1.905, 8.082, 0.0], [-5.715, 8.082, 0.0], [-1.905, 2.694, 0.0], [-1.905, 6.735, 1.905], [-5.715, 6.735, 1.905], [-1.905, 1.347, 1.905], [-3.81, 5.388, 1.905], [-7.62, 5.388, 1.905], [0.0, 5.388, 1.905], [-3.81, 4.041, 3.81], [-3.81, 9.429, 3.81], [0.0, 4.041, 3.81], [-1.905, 8.082, 3.81], [-5.715, 8.082, 3.81], [-1.905, 2.694, 3.81], [-1.908, 6.748, 5.747], [-5.708, 6.75, 5.711], [-1.898, 1.364, 5.734], [-3.81, 5.39, 5.7], [-7.614, 5.401, 5.692], [0.004, 5.395, 5.715], [-3.8, 4.002, 7.603], [-3.802, 9.447, 7.615], [0.006, 4.068, 7.652], [-5.706, 8.096, 7.639], [-1.917, 8.086, 7.692], [-1.877, 2.668, 7.704], [-3.848, 5.643, 9.164], [0.011, 0.352, 9.171], [0.059, 5.664, 9.316], [-5.685, 6.841, 9.546], [-1.931, 6.766, 9.641], [1.934, 6.858, 9.672], [-2.301, 7.123, 12.092], [-4.221, 4.405, 12.455], [0.062, 5.39, 12.421], [-4.869, 8.915, 12.456], [-6.943, 6.317, 12.474], [-4.647, 6.656, 13.325], [-2.671, 9.451, 13.346], [2.338, 5.827, 13.361], [0.445, 3.126, 13.368], [-0.049, 7.634, 13.435], [-2.071, 4.799, 13.436], [-2.372, 7.143, 14.964], [-4.917, 8.943, 15.022], [-4.28, 4.454, 15.052], [-6.827, 6.25, 15.025], [0.154, 5.353, 15.044], [-1.744, 2.658, 15.115], [-4.595, 6.704, 16.38], [-2.696, 9.386, 16.38], [-2.066, 4.944, 16.411], [0.509, 3.111, 16.411], [-0.194, 7.587, 16.409], [2.387, 5.774, 16.412], [0.166, 5.349, 17.669], [-4.903, 8.936, 17.662], [-2.399, 7.165, 17.652], [-1.752, 2.667, 17.69], [-6.822, 6.249, 17.658], [-4.278, 4.452, 17.664], [-2.055, 4.921, 19.013], [0.476, 3.104, 19.008], [-4.602, 6.698, 18.991], [-0.168, 7.589, 19.011], [2.388, 5.809, 19.008], [-2.692, 9.398, 18.993], [0.18, 5.341, 20.349], [-4.929, 8.955, 20.328], [-2.389, 7.158, 20.347], [-1.764, 2.676, 20.352], [-6.821, 6.252, 20.346], [-4.266, 4.446, 20.329]]}}], "notes_on_the_results": {"notes": ["in cell 1 the two interfaces together are rich in the semiconductor's anions, as the search could choose among a face's endings and add atoms; a real contact with fewer to draw on could have another barrier", "a negative interface energy may mean that the two crystals gain by reacting, or may come from where a free chemical potential was put in its range. The barrier is that of the arrangements found, and another search could give a different one", "the search could add or remove atoms at the chemical potentials given, as if from a reservoir, and the interface energy includes what that gained; had the two crystals been their only source, with pure elements left over, the same cells would give 0.28 J/m², or less if those elements reacted in turn", "the calculated gap is 0.2 to 0.4 eV narrower than the measured one"]}, "run_times": ["structure search with the learned potential PET-MAD, 3 runs (129 to 189 atoms): 589 to 1,252 s each on 16 vCPUs (AMD EPYC, Intel Xeon).", "r²SCAN relaxation in our DFT code (129 atoms): 323 s on 16 vCPUs (Intel Xeon).", "r²SCAN single point in our DFT code (129 atoms): 644 s on 16 vCPUs (AMD EPYC)."]}